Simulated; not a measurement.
{"formula": "Pd2P2O7", "space_group": "C2/c", "property": "effective masses", "method": {"name": "r²SCAN without spin–orbit coupling or phonons, as the bare bands' conductivity masses, averaged over each edge's carriers at 300 K", "program": "The DFT code and BoltzTraP2 26.3.1"}, "notes": ["A carrier's mass is the harmonic mean over directions.", "The distance to the next band is the least at one k-point, among the states within 0.1 eV of the edge.", "Coordinates of k are in the reciprocal axes of the conventional cell.", "The remaining notes are on the crystal's structure and ground state.", "In our tests on compounds of Rh, Ir, Pd, Pt or Au with oxygen or a halogen, the gap in r²SCAN was typically 30 to 50% narrower than HSE06's, which may itself be too wide."], "caution": "Some of these results are doubtful; see the notes after them.", "structure": {"cell": {"a": 13.194, "b": 5.317, "c": 8.019, "beta": 97.72}, "sites": [["Pd", "4a", 0, 0, 0], ["Pd", "4c", 0.25, 0.25, 0], ["P", "8f", 0.1094, 0.3759, 0.2684], ["O", "4e", 0, 0.5138, 0.25], ["O", "8f", 0.1115, 0.2513, 0.0915], ["O", "8f", 0.1128, 0.1889, 0.4108], ["O", "8f", 0.1902, 0.4237, 0.788]], "relaxed_in": "r²SCAN", "starting_structure": "a calculated one from the Materials Project"}, "values": {"electron_mass_mₑ": 1.5, "electron_masses_by_direction_mₑ": {"at 36° from the normal to the bc plane": 0.94, "along b": 1.8, "at 36° from c": 2.5}, "electron_density_of_states_mass_mₑ": 2.3, "effective_density_of_conduction_states_at_300_K_per_cm3": 8.6e+19, "conduction_bottom_at": "near k = (0.54, 0, −0.33)", "distance_to_the_next_conduction_band_eV": 0.11, "hole_mass_mₑ": 13, "hole_masses_by_direction_mₑ": {"along c": 7.8, "normal to the bc plane": 16, "along b": 27}, "hole_density_of_states_mass_mₑ": 16, "effective_density_of_valence_states_at_300_K_per_cm3": 1.6e+21, "valence_top_at": "near k = (1, 0.34, 0)", "distance_to_the_next_valence_band_eV": 0.0}, "ground_state": {"method": "r²SCAN", "program": "dft", "energy_above_hull_meV_per_atom": 0, "magnetic_order": "none"}, "notes_on_the_results": {"notes": ["The gap of these bands, 1.17 eV, is well under HSE06's with spin–orbit coupling, 2.84, so their edges may be other states than the real ones, or have other shapes.", "The remaining notes are on the crystal's structure and ground state.", "Learned potentials relaxed some other structures of this formula and put them higher, and DFT didn't calculate them, so one may still be lower."], "on_the_method": {"known_error": "We have no test on bands as narrow as its holes', whose masses depend strongly on the functional, and whose real carriers often hop as small polarons."}}, "run_times": {"this_property": ["r²SCAN single point with band energies, 5 runs (22 atoms, 36 k-points): from 7 s (bands at 58 k-points) to 29 s (bands at 320 k-points) on 16 vCPUs, summing to 1.7 min.", "r²SCAN single point with band energies, 2 runs (22 atoms, 36 k-points): 8 s (bands at 2 k-points) and 16 s (bands at 19 k-points) on 4 vCPUs.", "BoltzTraP2, band interpolation and Boltzmann transport (22 atoms, 7 bands, 596 irreducible k-points): 29 s on 4 vCPUs (AMD EPYC).", "Together these used 30 vCPU-minutes."]}}